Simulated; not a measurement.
{"formula": "Ni7GaBi2As2", "space_group": "I4/mmm", "property": "relaxed structure and formation energy", "method": {"name": "r²SCAN", "program": "our DFT code", "known_error": "On compounds other than oxides and halides in our tests, it missed measured formation enthalpies by 0.06 eV per atom and volumes by 1.6% on average. Its competing phases and elements may have used any of our builds. Put on one zero, their energies agreed within 0.13 meV per atom in nine of ten, but about one magnetic run in fifty ended in another state."}, "notes": ["A learned potential took the relaxation's first steps, and DFT finished it. No distortion of lower symmetry was looked for, except any that an order of spins or orbitals brings, so the crystal may be unstable against one.", "The hull is built from a list of measured and predicted phases of these elements, in the same method. Most of those were relaxed by a learned potential and then loosely by DFT, which in a few left the potential's cell as it was.", "In our tests the cohesive energies of 22 transition metals missed by 0.4 eV per atom on average, and a compound carries its elements' errors in proportion.", "Without spin–orbit coupling, which lowers free atoms of Tl, Pb, Bi and Po, the cohesive energy is too high.", "The states at the Fermi level are averaged over about 0.1 eV.", "A label such as Ni1 counts that element's sites, in the structure's order.", "Our list of phases has no other structure of this formula, so none was compared."], "structure": {"cell": {"a": 3.668, "c": 28.094}, "sites": [["Ni", "2a", 0, 0, 0], ["Ni", "4e", 0, 0, 0.1921], ["Ni", "8g", 0, 0.5, 0.0605], ["Ga", "2b", 0, 0, 0.5], ["Bi", "4e", 0, 0, 0.2905], ["As", "4e", 0, 0, 0.1103]], "relaxed_in": "r²SCAN", "before_relaxation": {"source": "a calculated one from the Alexandria database", "space_group": "I4/mmm", "cell": {"a": 3.703, "c": 28.468}, "sites": [["Ni", "2a", 0, 0, 0], ["Ni", "4e", 0, 0, 0.1922], ["Ni", "8g", 0, 0.5, 0.061], ["Ga", "2b", 0, 0, 0.5], ["Bi", "4e", 0, 0, 0.2909], ["As", "4e", 0, 0, 0.1109]]}}, "values": {"formation_energy_eV_per_atom": -0.161, "energy_above_hull_meV_per_atom": 68, "cohesive_energy_eV_per_atom": 3.97, "band_gap_eV": 0.0, "states_at_fermi_level_per_eV_per_atom": 0.37, "unenhanced_sommerfeld_coefficient_mJ_per_K2_per_mol_of_atoms": 0.88, "density_g_per_cm3": 9.21, "volume_Å3_per_atom": 15.75, "magnetic_order": "none", "formation_energy_with_spin_orbit_eV_per_atom": -0.144, "band_gap_with_spin_orbit_eV": 0.0, "states_at_fermi_level_with_spin_orbit_per_eV_per_atom": 0.39, "dimensions_of_bonding": 3, "is_polar": false, "nearest_neighbours_Å": {"Ni–As": 2.3, "Ni–Ga": 2.5, "Ni–Ni": 2.5, "Ni–Bi": 2.64}, "neighbours": {"Ni1": "8 Ni at 2.50 Å and 4 Ga at 2.59 Å [cuboctahedron]", "Ni2": "1 As at 2.30 Å and 5 Bi (4 at 2.64 and 1 at 2.76 Å)", "Ni3": "2 As at 2.31 Å, 6 Ni (2 at 2.50 and 4 at 2.59 Å) and 2 Ga at 2.50 Å", "Ga": "12 Ni (8 at 2.50 and 4 at 2.59 Å) [cuboctahedron]", "Bi": "5 Ni (4 at 2.64 and 1 at 2.76 Å) [square pyramid]", "As": "5 Ni (1 at 2.30 and 4 at 2.31 Å)"}, "shortest_distances_of_other_pairs_Å": {"Bi–Bi": 3.45, "Ga–Ga": 3.67}, "lowest_mixture_of_other_formulas": [{"formula": "Ni5GaAs", "space_group": "P4/mmm", "share_of_atoms": 0.583, "formation_energy_eV_per_atom": -0.284, "structure_is_by_analogy": true}, {"formula": "Ni12As5", "space_group": "I4/m", "share_of_atoms": 0.173, "formation_energy_eV_per_atom": -0.224, "structure_is_by_analogy": true}, {"formula": "Bi", "share_of_atoms": 0.167}, {"formula": "Ni11As8", "space_group": "P4_12_12", "share_of_atoms": 0.077, "formation_energy_eV_per_atom": -0.309, "structure_is_from": "the Materials Project"}], "energy_above_that_mixture_meV_per_atom": 68}, "notes_on_the_results": {"notes": ["The values with spin–orbit coupling rest on a further run, with no atom moved. All the others leave it out. In our tests on six compounds, our DFT code and VASP differed by 0.01 eV per atom on average in the coupling's effect on the formation energy. The coupling's change in the states at the Fermi level is only rough, above all near a band's edge, since its tetrahedra aren't corrected for the bands' curvature.", "The formation energy is relative to ferromagnetic fcc Ni, α-Ga, rhombohedral Bi and black As (not its usual form).", "No lower state came from starting with parallel spins."]}, "run_times": {"relaxation_and_ground_state": ["The learned potential PET-OMat, first guess at the structure, which DFT may not use (12 atoms): 10 s on 4 vCPUs (AMD EPYC).", "Our DFT code, r²SCAN single point, 5 runs (12 atoms): from 10 s (200 k-points, light settings) to 29 s (200 k-points, spin-polarised, light settings) on 4 vCPUs, summing to 91 s.", "Our DFT code, r²SCAN relaxation (12 atoms, 200 k-points, 5 steps): 7 s on 16 vCPUs (AMD EPYC).", "Our DFT code, r²SCAN single point with band energies (12 atoms, 256 k-points, bands at 151 k-points): 12 s on 16 vCPUs (AMD EPYC).", "Our DFT code, r²SCAN single point with density of states (12 atoms, 121 k-points, 968-point k-mesh for the density of states): 35 s on 4 vCPUs (Intel Xeon).", "Our DFT code, r²SCAN+SOC single point with density of states (12 atoms, 121 k-points, 968-point k-mesh for the density of states): 27 s on 16 vCPUs (Intel Xeon).", "Together these used 21 vCPU-minutes."]}}